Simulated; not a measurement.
{"material": "amorphous SiO₂/largely crystalline HfO₂ with an oxide layer of 50% Mg and 50% Y", "family": "dipole layers between amorphous silica and largely crystalline hafnia", "design": {"dopant": "Mg", "codopant": "Y", "share": 50}, "added_cations_1e14_per_cm2": {"Mg": 3.63, "Y": 3.63}, "method": "Learned potentials made this structure. NEP89 quenched the two films, and PET-MAD relaxed them, and then, with every mass set to 25 u, melted the middle of the stack at 5000 K, held it at 3200 K for 4.5 ps, cooled it to 1400 K in 9 ps and then to 100 K, and relaxed it. r²SCAN at 500 eV (PAW, Γ point, dipole correction) then relaxed it for up to 12 steps, towards 0.12 eV/Å. Atoms tagged 0 stayed where the potentials put them, and those tagged 2 moved as one body. The undoped stacks' and crystalline oxides' values were calculated beforehand in the DFT code, with the same PAW files. A threshold shift is the vacuum step of a blank, which is the same stack with a layer of HfO₂, less this stack's.", "check_against_measurements": "This method missed its check: for six elements, differences between mean shifts were 0.32 V off, where 0.25 was allowed and predicting no change gives 0.44. That supports a large change's direction, and not its size. The other quantities are unchecked. Measured with Y alone, in other stacks: −0.14 V for 0.1 nm of its oxide, and −0.22 V for 0.7 nm (Zheng et al., IEEE Transactions on Electron Devices, 2022).", "limits": "There is no silicon channel, gate metal or fixed charge, and the layer was put at the interface by hand. The potentials have no explicit long-range electrostatics. PET-MAD's energies favour large dipoles more than r²SCAN's do, so it probably exaggerates differences between layers. The slab's free faces can set its gap. The melt's height is fixed by an assumed volume for each oxide, which the added thickness mostly repeats.", "note": "This is one small glass. Its step scatters from glass to glass by 0.6 to 1.2 V, depending on the layer, so only the mean of many is a prediction. A state's shares are as the DFT code divides it among the atoms, and another division would give other shares.", "zero_of_the_shifts": "The blank only adds HfO₂ to HfO₂, which should shift nothing, yet its vacuum step lies 0.26 ± 0.05 V from that of the stack with no layer, for an unknown cause. So the zero of these shifts is unsure by about that much, and those from the blank were mostly more negative than the measured ones.", "threshold_shift_of_all_cells_V": {"mean": -0.422, "standard_error": 0.072, "cells": 128, "mean_from_the_stack_with_no_layer": -0.158}, "r2SCAN": {"vacuum_step_hafnia_less_silica_eV": -1.791, "slab_gap_eV": 3.991, "highest_filled_state_shares": {"Si": 0.03, "O": 0.95, "Hf": 0.0, "Mg": 0.02, "Y": 0.0}, "lowest_empty_state_shares": {"Si": 0.0, "O": 0.39, "Hf": 0.6, "Mg": 0.0, "Y": 0.0}, "threshold_shift_V": 0.55, "largest_force_left_eV_per_angstrom": 1.138, "dopants": {"Mg": {"effective_coordination_number": 4.28, "oxygen_bond_angstrom": 2.026, "share_of_its_oxygens_on_Si": 0.6, "share_of_its_oxygens_on_Hf": 0.33}, "Y": {"effective_coordination_number": 5.14, "oxygen_bond_angstrom": 2.278, "share_of_its_oxygens_on_Si": 0.62, "share_of_its_oxygens_on_Hf": 0.43}}, "Si_O_Si_bridges": 40, "oxygens_on_one_Si": 16, "O_O_bonds": 0}, "structure_from_the_learned_potentials": {"cell_angstrom": [10.5, 10.5, 29.0], "elements": "Si Si O O O O Si Si O Si Si Si O O Si O O O O O Si Si Si O Si Si O O Si Si O Si O O O O O Si Si O O O O O O O O O O O Si O Si O O O Si O O O Si O O O O O O O O Si Si O O O O O Hf Hf Hf O O O Hf O O O O O Hf O Hf O Hf O O O O Hf O O Hf O Hf Hf Hf O O Hf Hf O Hf O O O O O Hf O O O O O Hf Hf Hf O Hf O Hf O O O O O O Hf O O O O O Hf O Hf O O O O Mg O O Y O Mg O O Y Mg Y Y O Mg", "tags": "111011101000100000101010100111110001000011100110010010100101111001100101112111111212122221212121122212221112112222121112212121122211112222221121111111111111111111", "positions_angstrom": [[0.14, 0.427, 10.984], [8.18, 0.999, 9.374], [1.845, 5.647, 9.677], [2.651, 1.291, 7.394], [4.7, 1.307, 12.322], [7.508, 3.687, 14.038], [4.317, 10.27, 12.557], [8.625, 1.405, 6.285], [7.703, 7.619, 12.894], [2.862, 2.906, 7.325], [1.826, 6.92, 8.677], [10.411, 3.842, 6.235], [5.644, 7.002, 11.122], [6.499, 3.457, 7.558], [7.624, 4.631, 7.602], [4.256, 3.054, 6.403], [7.015, 5.874, 6.778], [8.949, 10.359, 5.862], [5.691, 9.337, 12.369], [7.37, 8.236, 5.736], [7.61, 2.546, 15.185], [3.783, 0.12, 7.432], [2.761, 4.405, 10.128], [3.461, 9.398, 6.4], [6.602, 8.116, 11.833], [7.291, 8.768, 8.943], [8.755, 1.414, 7.928], [8.854, 4.563, 11.615], [1.067, 2.799, 12.246], [7.82, 4.009, 10.508], [7.263, 3.218, 16.626], [5.355, 5.511, 11.614], [2.096, 7.242, 5.531], [6.136, 8.044, 8.052], [7.091, 1.838, 5.798], [5.519, 5.402, 13.197], [9.135, 4.276, 7.148], [0.604, 6.722, 6.019], [6.324, 7.329, 6.589], [3.176, 3.6, 8.783], [3.57, 9.447, 19.783], [0.163, 9.852, 12.19], [7.85, 2.395, 10.17], [7.843, 4.937, 9.166], [9.776, 2.42, 5.653], [7.627, 8.322, 10.49], [1.749, 8.291, 9.556], [1.421, 3.504, 6.818], [3.222, 7.095, 7.854], [2.138, 3.355, 11.181], [3.409, 7.758, 6.376], [8.639, 8.682, 7.983], [9.927, 5.392, 12.612], [4.869, 7.239, 5.867], [3.275, 9.58, 11.461], [10.0, 7.893, 5.754], [8.78, 8.806, 6.335], [1.466, 0.304, 10.05], [7.026, 10.352, 9.19], [6.326, 4.224, 11.147], [4.122, 4.273, 16.453], [9.44, 5.799, 14.122], [10.467, 1.99, 11.385], [5.224, 0.85, 7.207], [3.758, 9.966, 8.893], [1.447, 1.861, 13.495], [3.98, 5.036, 10.959], [0.204, 5.249, 5.398], [0.657, 6.54, 7.636], [2.593, 9.634, 9.996], [5.748, 2.313, 6.686], [9.294, 0.126, 10.153], [2.747, 5.176, 16.412], [6.028, 2.572, 19.83], [7.83, 2.424, 23.597], [4.121, 2.94, 17.452], [7.086, 5.948, 17.787], [4.402, 4.133, 19.512], [4.834, 7.69, 19.471], [0.325, 3.51, 17.541], [0.852, 0.503, 17.938], [2.58, 5.929, 23.59], [10.081, 7.755, 19.456], [10.271, 2.427, 23.539], [0.852, 7.743, 17.826], [7.832, 5.923, 23.592], [2.573, 9.428, 23.594], [10.225, 7.68, 21.583], [8.976, 7.676, 23.169], [8.858, 9.414, 19.559], [6.389, 9.424, 22.069], [8.896, 2.352, 19.849], [8.977, 0.673, 23.171], [3.459, 0.414, 17.699], [7.502, 4.171, 21.78], [8.691, 0.829, 17.88], [8.212, 9.25, 16.357], [3.723, 0.675, 23.17], [4.975, 0.674, 21.585], [7.504, 0.672, 21.783], [2.214, 9.4, 18.299], [4.976, 7.673, 21.582], [3.723, 7.677, 23.166], [3.726, 4.176, 23.171], [10.024, 0.661, 19.474], [6.158, 0.676, 17.962], [3.399, 7.764, 17.884], [1.14, 5.929, 22.063], [7.384, 9.504, 18.132], [6.083, 5.926, 19.862], [6.39, 5.923, 22.068], [7.503, 7.676, 21.781], [4.975, 4.175, 21.586], [10.227, 0.675, 21.584], [0.898, 9.381, 19.925], [10.272, 5.928, 23.536], [2.128, 2.287, 18.107], [8.767, 7.138, 18.137], [0.864, 2.321, 19.897], [2.253, 7.68, 21.775], [2.255, 0.679, 21.778], [6.115, 9.458, 19.96], [6.389, 2.421, 22.07], [7.467, 2.402, 18.405], [1.137, 9.429, 22.064], [8.272, 4.462, 18.662], [4.739, 0.636, 19.463], [10.267, 9.429, 23.539], [1.14, 2.428, 22.066], [2.578, 2.428, 23.595], [0.204, 9.377, 15.163], [5.14, 5.097, 17.491], [6.184, 7.84, 17.962], [2.109, 2.07, 16.057], [5.014, 9.424, 23.537], [8.977, 4.173, 23.167], [5.02, 2.424, 23.543], [5.022, 5.928, 23.542], [7.825, 9.425, 23.602], [2.254, 4.178, 21.78], [3.534, 6.086, 19.753], [10.111, 3.982, 19.374], [10.226, 4.174, 21.581], [2.229, 6.113, 18.18], [3.516, 10.225, 14.013], [6.344, 1.555, 14.822], [7.525, 6.301, 15.934], [9.155, 1.938, 15.238], [7.368, 5.729, 14.087], [10.458, 6.656, 11.84], [3.518, 2.198, 19.778], [0.527, 3.204, 15.255], [2.447, 4.199, 18.846], [1.37, 10.259, 13.816], [0.558, 5.899, 19.731], [4.419, 3.558, 15.036], [5.577, 3.062, 13.203], [9.448, 8.251, 11.896], [9.425, 7.601, 15.796], [4.205, 1.273, 15.701], [0.481, 4.139, 13.018], [9.572, 0.187, 16.115]]}, "structure_after_r2SCAN": {"cell_angstrom": [10.5, 10.5, 29.0], "elements": "Si Si O O O O Si Si O Si Si Si O O Si O O O O O Si Si Si O Si Si O O Si Si O Si O O O O O Si Si O O O O O O O O O O O Si O Si O O O Si O O O Si O O O O O O O O Si Si O O O O O Hf Hf Hf O O O Hf O O O O O Hf O Hf O Hf O O O O Hf O O Hf O Hf Hf Hf O O Hf Hf O Hf O O O O O Hf O O O O O Hf Hf Hf O Hf O Hf O O O O O O Hf O O O O O Hf O Hf O O O O Mg O O Y O Mg O O Y Mg Y Y O Mg", "tags": "111011101000100000101010100111110001000011100110010010100101111001100101112111111212122221212121122212221112112222121112212121122211112222221121111111111111111111", "positions_angstrom": [[0.159, 0.344, 10.962], [8.23, 0.926, 9.359], [1.914, 5.698, 9.728], [2.651, 1.291, 7.394], [4.454, 0.854, 11.942], [7.296, 2.843, 13.825], [4.23, 9.839, 12.403], [8.625, 1.405, 6.285], [7.939, 7.711, 13.009], [2.862, 2.906, 7.325], [1.826, 6.92, 8.677], [10.411, 3.842, 6.235], [5.844, 6.682, 11.451], [6.499, 3.457, 7.558], [7.624, 4.631, 7.602], [4.256, 3.054, 6.403], [7.015, 5.874, 6.778], [8.949, 10.359, 5.862], [5.676, 9.058, 12.424], [7.37, 8.236, 5.736], [7.29, 1.655, 14.926], [3.783, 0.12, 7.432], [2.761, 4.398, 10.118], [3.461, 9.398, 6.4], [6.774, 7.966, 11.906], [7.291, 8.768, 8.943], [8.755, 1.414, 7.928], [8.783, 4.466, 11.557], [1.054, 2.68, 12.101], [7.766, 3.907, 10.439], [6.708, 2.251, 16.347], [5.362, 5.202, 11.752], [2.096, 7.242, 5.531], [6.136, 8.044, 8.052], [7.091, 1.838, 5.798], [5.425, 4.818, 13.311], [9.135, 4.276, 7.148], [0.604, 6.722, 6.019], [6.324, 7.329, 6.589], [3.176, 3.6, 8.783], [2.871, 8.419, 19.445], [0.236, 9.871, 12.245], [7.884, 2.311, 10.143], [7.843, 4.937, 9.166], [9.776, 2.42, 5.653], [7.508, 8.227, 10.442], [1.62, 8.328, 9.428], [1.421, 3.504, 6.818], [3.222, 7.095, 7.854], [2.012, 3.344, 11.035], [3.409, 7.758, 6.376], [8.639, 8.682, 7.983], [9.857, 5.125, 12.602], [4.869, 7.239, 5.867], [3.27, 9.055, 11.331], [10.0, 7.893, 5.754], [8.78, 8.806, 6.335], [1.568, 0.277, 10.152], [7.026, 10.352, 9.19], [6.272, 3.982, 11.096], [3.505, 3.317, 16.16], [9.146, 5.168, 14.095], [10.401, 1.911, 11.298], [5.224, 0.85, 7.207], [3.758, 9.966, 8.893], [1.523, 1.714, 13.28], [3.957, 4.858, 11.055], [0.204, 5.249, 5.398], [0.657, 6.54, 7.636], [2.591, 9.537, 9.951], [5.748, 2.313, 6.686], [9.365, 0.012, 10.066], [2.035, 4.068, 16.076], [5.328, 1.572, 19.546], [7.114, 1.436, 23.309], [3.441, 1.978, 17.148], [6.407, 5.022, 17.576], [3.725, 3.16, 19.245], [4.08, 6.699, 19.142], [-0.263, 2.73, 17.291], [0.07, -0.498, 17.602], [1.864, 4.941, 23.302], [9.345, 6.839, 19.241], [9.555, 1.439, 23.252], [-0.066, 6.721, 17.448], [7.116, 4.935, 23.304], [1.857, 8.44, 23.306], [9.509, 6.692, 21.295], [8.26, 6.688, 22.881], [8.205, 8.568, 19.424], [5.673, 8.436, 21.781], [8.198, 1.438, 19.607], [8.261, -0.315, 22.884], [2.738, -0.56, 17.447], [6.786, 3.183, 21.492], [7.966, -0.082, 17.672], [7.899, 8.364, 16.313], [3.007, -0.312, 22.882], [4.259, -0.314, 21.297], [6.788, -0.316, 21.496], [1.508, 8.411, 17.973], [4.26, 6.686, 21.295], [3.007, 6.689, 22.879], [3.01, 3.188, 22.883], [9.307, -0.256, 19.209], [5.401, -0.279, 17.554], [2.537, 6.727, 17.548], [0.424, 4.941, 21.776], [6.79, 8.362, 17.928], [5.32, 4.937, 19.585], [5.674, 4.935, 21.78], [6.787, 6.688, 21.494], [4.259, 3.187, 21.298], [9.511, -0.312, 21.296], [0.237, 8.393, 19.614], [9.556, 4.94, 23.249], [1.461, 1.277, 17.79], [7.59, 6.42, 18.487], [0.191, 1.35, 19.584], [1.537, 6.692, 21.487], [1.539, -0.309, 21.49], [5.428, 8.465, 19.66], [5.673, 1.434, 21.782], [6.79, 1.454, 18.144], [0.421, 8.441, 21.776], [7.612, 3.562, 18.425], [4.05, -0.377, 19.146], [9.551, 8.441, 23.251], [0.424, 1.44, 21.778], [1.862, 1.44, 23.307], [-0.183, 8.703, 14.734], [4.472, 4.155, 17.204], [5.312, 6.918, 17.563], [1.338, 0.942, 15.75], [4.298, 8.436, 23.249], [8.261, 3.185, 22.879], [4.304, 1.436, 23.255], [4.306, 4.94, 23.255], [7.109, 8.437, 23.314], [1.538, 3.19, 21.492], [2.775, 5.111, 19.431], [9.421, 3.043, 19.112], [9.51, 3.186, 21.293], [1.435, 5.05, 17.896], [3.412, 9.827, 13.862], [6.042, 0.709, 14.445], [7.317, 5.461, 15.936], [8.83, 1.129, 15.08], [7.221, 4.723, 14.169], [10.553, 6.492, 12.177], [2.843, 1.19, 19.468], [0.178, 2.589, 15.032], [1.814, 3.188, 18.565], [1.312, 10.242, 13.971], [-0.128, 4.949, 19.455], [4.011, 2.645, 14.802], [5.252, 2.463, 12.971], [9.781, 8.206, 12.564], [9.209, 6.98, 15.385], [4.187, 0.368, 15.661], [0.421, 3.906, 12.982], [9.263, -0.56, 16.051]]}, "run_times": ["melt and quench of 2 cells with the learned potential PET-MAD, 64 runs (162 atoms): 3,751 to 5,517 s each on 4 vCPUs (AMD EPYC).", "r²SCAN relaxation, 128 runs (162 atoms): 134 to 1,151 s each on 16 vCPUs (AMD EPYC, Intel Xeon).", "HSE06 single point, 4 runs (162 atoms): 426 to 586 s each on 16 vCPUs (AMD EPYC)."]}